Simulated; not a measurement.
{"material": "amorphous SiO₂/largely crystalline HfO₂ with an oxide layer of 50% Gd and 50% La", "family": "dipole layers between amorphous silica and largely crystalline hafnia", "design": {"dopant": "La", "codopant": "Gd", "share": 50}, "added_cations_1e14_per_cm2": {"Gd": 3.63, "La": 3.63}, "method": "Learned potentials made this structure. NEP89 quenched the two films, and PET-MAD relaxed them, and then, with every mass set to 25 u, melted the middle of the stack at 5000 K, held it at 3200 K for 4.5 ps, cooled it to 1400 K in 9 ps and then to 100 K, and relaxed it. r²SCAN in VASP at 420 eV (PAW, Γ point, dipole correction) then relaxed it for up to 12 steps, towards 0.12 eV/Å. Atoms tagged 0 stayed where the potentials put them, and those tagged 2 moved as one body. A threshold shift is the vacuum step of a blank, which is the same stack with a layer of HfO₂, less this stack's. The learned potential is poor for open 4f shells, so it melted Y in place of Gd, and only the DFT relaxation tells the two apart. There Gd is trivalent, with its 4f electrons held in the core, so their levels are left out of the gap. Our DFT code has no PAW file of Eu, Gd or Yb with 4f in the core, so VASP calculated these cells. The undoped ones are our DFT code's.", "check_against_measurements": "This method missed its check: for six elements, differences between mean shifts were 0.32 V off, where 0.25 was allowed and predicting no change gives 0.44. That supports a large change's direction, and not its size. The other quantities are unchecked. Measured with Gd alone, in other stacks: about −0.35 V from a cap of unknown dose, though +0.11 V without the gate's silicon overlayer (Caraveo-Frescas et al., Applied Physics Letters, 2012).", "limits": "There is no silicon channel, gate metal or fixed charge, and the layer was put at the interface by hand. The potentials have no explicit long-range electrostatics. PET-MAD's energies favour large dipoles more than r²SCAN's do, so it probably exaggerates differences between layers. The slab's free faces can set its gap. The melt's height is fixed by an assumed volume for each oxide, which the added thickness mostly repeats.", "note": "This is one small glass. Its step scatters from glass to glass by 0.6 to 1.2 V, depending on the layer, so only the mean of many is a prediction. A state's shares are of its weight inside VASP's PAW spheres, and another division would give other shares.", "zero_of_the_shifts": "The blank only adds HfO₂ to HfO₂, which should shift nothing, yet its vacuum step lies 0.26 ± 0.05 V from that of the stack with no layer, for an unknown cause. So the zero of these shifts is unsure by about that much, and those from the blank were mostly more negative than the measured ones.", "threshold_shift_of_all_cells_V": {"mean": -0.617, "standard_error": 0.077, "cells": 128, "mean_from_the_stack_with_no_layer": -0.352}, "r2SCAN": {"vacuum_step_hafnia_less_silica_eV": -1.26, "slab_gap_eV": 4.102, "highest_filled_state_shares": {"O": 0.88, "Si": 0.0, "Hf": 0.02, "La": 0.01, "Gd": 0.09}, "lowest_empty_state_shares": {"O": 0.16, "Si": 0.0, "Hf": 0.79, "La": 0.05, "Gd": 0.0}, "threshold_shift_V": 0.291, "largest_force_left_eV_per_angstrom": 0.233, "dopants": {"Gd": {"effective_coordination_number": 5.56, "oxygen_bond_angstrom": 2.302, "share_of_its_oxygens_on_Si": 0.45, "share_of_its_oxygens_on_Hf": 0.65}, "La": {"effective_coordination_number": 4.21, "oxygen_bond_angstrom": 2.347, "share_of_its_oxygens_on_Si": 0.55, "share_of_its_oxygens_on_Hf": 0.5}}, "Si_O_Si_bridges": 39, "oxygens_on_one_Si": 18, "O_O_bonds": 0}, "structure_from_the_learned_potentials": {"cell_angstrom": [10.5, 10.5, 30.0], "elements": "O O O Si O O Si O O Si Si Si O O Si Si O Si O Si O Si Si Si O O Si O Si O O O Si Si O O Si O O Si O O Si O O O O O O O O O O Si O Si Si O O Si O O O O O O O O Si O O O O Hf Hf O O O O O O O O Hf Hf O O Hf O O O Hf O O O O Hf Hf O O O O Hf O Hf O O O Hf O Hf Hf O O O O O Hf Hf Hf O O O Hf Hf O O Hf O Hf O O O Hf O Hf O O O O Hf O Hf O La O O Gd O O O O O Gd O Gd O O La O O Gd La La", "tags": "01101111001111000100001000001101110101111011110100001100111001111000101021211221222121121211111111222211122221221211122112212211122222112112221111111111111111111111", "positions_angstrom": [[9.99, 1.163, 5.639], [6.177, 9.332, 11.102], [6.758, 6.374, 12.734], [6.334, 0.602, 7.428], [10.191, 8.163, 9.592], [5.834, 0.986, 16.474], [2.41, 0.762, 13.787], [0.538, 9.021, 11.823], [8.33, 4.993, 8.131], [7.31, 4.896, 9.395], [0.915, 1.727, 9.335], [3.665, 7.626, 9.568], [8.721, 10.057, 10.668], [2.608, 1.87, 9.353], [10.016, 8.405, 8.019], [2.273, 7.023, 7.249], [2.165, 5.665, 6.351], [8.022, 6.381, 11.785], [5.89, 4.426, 8.715], [10.462, 2.546, 6.428], [2.137, 4.033, 8.42], [7.879, 7.685, 6.205], [3.294, 5.674, 11.752], [8.198, 4.75, 6.514], [9.816, 9.944, 7.518], [5.176, 10.099, 6.876], [4.969, 8.501, 7.098], [7.59, 0.715, 6.41], [1.775, 3.639, 17.282], [7.507, 6.261, 10.24], [8.616, 7.689, 7.643], [9.203, 5.37, 12.287], [7.504, 2.76, 11.757], [9.65, 8.802, 10.965], [2.608, 6.528, 8.774], [7.642, 3.734, 10.466], [9.007, 10.452, 6.193], [1.865, 6.317, 12.016], [3.222, 4.266, 10.9], [7.137, 10.407, 10.43], [2.633, 10.359, 12.358], [3.49, 7.952, 6.654], [9.502, 4.074, 13.28], [8.866, 7.782, 11.945], [6.98, 1.337, 11.187], [8.237, 2.148, 16.561], [8.546, 9.016, 5.442], [4.591, 9.319, 20.732], [6.987, 0.029, 8.793], [0.841, 7.789, 7.298], [8.214, 6.169, 5.671], [1.482, 3.083, 6.067], [4.208, 6.768, 10.85], [7.026, 1.627, 17.483], [6.249, 7.796, 6.36], [5.566, 3.624, 7.316], [2.329, 3.426, 9.884], [8.996, 2.742, 12.471], [0.864, 0.258, 10.057], [2.477, 4.132, 6.835], [10.492, 2.224, 8.01], [2.687, 2.344, 16.784], [4.052, 5.461, 13.168], [2.794, 8.887, 10.181], [0.514, 4.296, 13.799], [5.664, 2.043, 7.628], [4.088, 3.887, 6.688], [4.992, 8.235, 8.687], [1.78, 9.815, 11.071], [6.736, 4.058, 6.267], [0.795, 3.012, 10.381], [9.41, 3.754, 6.084], [3.489, 0.421, 22.545], [6.017, 9.23, 19.28], [2.077, 5.678, 23.029], [6.441, 3.198, 12.888], [2.093, 9.177, 20.872], [8.698, 2.179, 24.509], [8.7, 9.175, 24.51], [2.226, 4.984, 16.463], [0.962, 0.428, 22.744], [6.213, 3.929, 22.745], [0.64, 9.179, 24.556], [6.319, 3.541, 20.2], [9.993, 0.427, 24.136], [2.367, 7.448, 15.027], [9.941, 8.049, 19.439], [2.078, 9.177, 23.03], [5.092, 7.371, 19.399], [8.698, 5.679, 24.512], [7.24, 5.198, 16.728], [3.592, 0.61, 20.402], [2.489, 0.242, 18.636], [9.805, 6.398, 15.682], [4.808, 4.762, 19.497], [7.529, 0.39, 18.526], [3.383, 7.582, 20.414], [3.761, 0.56, 17.069], [8.741, 7.422, 22.552], [3.448, 9.175, 24.503], [8.741, 0.423, 22.553], [0.639, 2.178, 24.557], [3.192, 7.287, 16.766], [4.95, 0.427, 18.817], [3.146, 3.883, 20.373], [6.214, 0.43, 22.744], [3.488, 3.925, 22.546], [0.96, 3.928, 22.741], [4.741, 7.428, 24.131], [4.682, 2.395, 20.592], [7.329, 9.179, 23.037], [2.076, 2.179, 23.029], [7.399, 9.341, 20.765], [5.887, 2.178, 24.558], [6.987, 7.946, 17.871], [6.57, 2.894, 18.382], [7.618, 2.145, 20.916], [4.741, 0.427, 24.13], [9.993, 3.927, 24.135], [8.538, 0.457, 20.387], [2.227, 2.118, 20.95], [0.963, 7.427, 22.743], [6.214, 7.429, 22.746], [6.126, 6.006, 18.222], [4.741, 3.927, 24.13], [5.888, 5.677, 24.558], [4.403, 9.039, 16.891], [6.381, 9.2, 15.793], [8.465, 4.265, 14.542], [7.328, 2.179, 23.036], [3.446, 2.176, 24.5], [3.448, 5.679, 24.501], [0.641, 5.676, 24.556], [9.993, 7.427, 24.135], [9.387, 5.662, 18.225], [9.193, 4.648, 16.453], [3.49, 7.423, 22.545], [3.144, 2.171, 13.41], [7.354, 5.327, 20.336], [8.738, 3.926, 22.553], [7.328, 5.678, 23.038], [5.888, 9.18, 24.557], [0.932, 9.38, 19.088], [5.994, 7.52, 14.923], [0.548, 6.985, 13.719], [0.224, 3.277, 16.84], [2.361, 7.707, 18.617], [2.83, 4.085, 14.492], [4.729, 6.093, 16.882], [0.891, 0.76, 14.26], [5.999, 10.097, 14.079], [1.888, 3.886, 18.865], [4.857, 3.594, 15.12], [9.222, 7.846, 17.24], [0.394, 9.343, 17.162], [6.237, 5.167, 14.614], [10.287, 0.441, 19.613], [8.351, 9.474, 15.93], [5.217, 8.262, 12.813], [3.411, 0.27, 15.013], [2.372, 5.766, 20.907], [5.304, 1.768, 14.127], [10.101, 0.79, 16.132], [9.706, 5.995, 20.321]]}, "structure_after_r2SCAN": {"cell_angstrom": [10.5, 10.5, 30.0], "elements": "O O O Si O O Si O O Si Si Si O O Si Si O Si O Si O Si Si Si O O Si O Si O O O Si Si O O Si O O Si O O Si O O O O O O O O O O Si O Si Si O O Si O O O O O O O O Si O O O O Hf Hf O O O O O O O O Hf Hf O O Hf O O O Hf O O O O Hf Hf O O O O Hf O Hf O O O Hf O Hf Hf O O O O O Hf Hf Hf O O O Hf Hf O O Hf O Hf O O O Hf O Hf O O O O Hf O Hf O La O O Gd O O O O O Gd O Gd O O La O O Gd La La", "tags": "01101111001111000100001000001101110101111011110100001100111001111000101021211221222121121211111111222211122221221211122112212211122222112112221111111111111111111111", "positions_angstrom": [[9.99, 1.163, 5.639], [6.172, 9.268, 11.055], [6.683, 6.515, 12.709], [6.334, 0.602, 7.428], [10.171, 8.168, 9.591], [5.488, 1.098, 16.249], [2.165, 0.815, 13.667], [0.53, 9.016, 11.799], [8.33, 4.993, 8.131], [7.31, 4.896, 9.395], [0.921, 1.69, 9.302], [3.675, 7.605, 9.546], [8.702, 10.079, 10.694], [2.613, 1.825, 9.266], [10.016, 8.405, 8.019], [2.273, 7.023, 7.249], [2.165, 5.665, 6.351], [7.938, 6.437, 11.764], [5.89, 4.426, 8.715], [10.462, 2.546, 6.428], [2.137, 4.033, 8.42], [7.879, 7.685, 6.205], [3.297, 5.604, 11.686], [8.198, 4.75, 6.514], [9.816, 9.944, 7.518], [5.176, 10.099, 6.876], [4.969, 8.501, 7.098], [7.59, 0.715, 6.41], [1.413, 3.758, 17.081], [7.446, 6.263, 10.225], [8.616, 7.689, 7.643], [9.063, 5.346, 12.208], [7.413, 2.755, 11.667], [9.635, 8.821, 10.959], [2.608, 6.528, 8.774], [7.699, 3.668, 10.359], [9.007, 10.452, 6.193], [1.838, 6.165, 11.97], [3.292, 4.176, 10.861], [7.109, 10.379, 10.423], [2.579, 10.416, 12.286], [3.49, 7.952, 6.654], [9.336, 4.067, 13.223], [8.872, 7.777, 11.928], [6.878, 1.305, 11.176], [7.878, 2.337, 16.41], [8.546, 9.016, 5.442], [4.063, 9.436, 20.412], [6.987, 0.029, 8.793], [0.841, 7.789, 7.298], [8.214, 6.169, 5.671], [1.482, 3.083, 6.067], [4.201, 6.7, 10.794], [6.623, 1.796, 17.262], [6.249, 7.796, 6.36], [5.566, 3.624, 7.316], [2.353, 3.368, 9.854], [8.865, 2.698, 12.459], [0.857, 0.205, 9.977], [2.477, 4.132, 6.835], [10.492, 2.224, 8.01], [2.45, 2.556, 16.582], [4.053, 5.486, 13.109], [2.815, 8.849, 10.211], [0.337, 4.299, 13.745], [5.664, 2.043, 7.628], [4.088, 3.887, 6.688], [4.992, 8.235, 8.687], [1.761, 9.8, 11.025], [6.736, 4.058, 6.267], [0.837, 2.945, 10.388], [9.41, 3.754, 6.084], [2.962, 0.546, 22.251], [5.482, 9.354, 18.974], [1.549, 5.803, 22.736], [6.286, 3.311, 12.676], [1.588, 9.277, 20.603], [8.17, 2.305, 24.216], [8.172, 9.3, 24.217], [1.879, 5.137, 16.333], [0.434, 0.554, 22.451], [5.685, 4.055, 22.451], [0.112, 9.304, 24.263], [5.82, 3.652, 19.942], [9.466, 0.553, 23.843], [2.223, 7.522, 14.872], [9.581, 8.137, 19.182], [1.55, 9.303, 22.737], [4.586, 7.479, 19.103], [8.171, 5.805, 24.218], [7.026, 5.416, 16.637], [3.116, 0.766, 20.146], [2.061, 0.38, 18.369], [9.544, 6.4, 15.493], [4.31, 4.9, 19.308], [7.071, 0.534, 18.279], [2.888, 7.706, 20.131], [3.418, 0.75, 16.889], [8.214, 7.548, 22.259], [2.92, 9.301, 24.209], [8.214, 0.549, 22.26], [0.112, 2.304, 24.264], [2.966, 7.361, 16.623], [4.529, 0.649, 18.634], [2.678, 4.024, 20.137], [5.686, 0.556, 22.451], [2.961, 4.051, 22.253], [0.433, 4.053, 22.448], [4.214, 7.553, 23.838], [4.189, 2.54, 20.374], [6.802, 9.304, 22.744], [1.548, 2.304, 22.736], [6.868, 9.477, 20.49], [5.36, 2.304, 24.264], [6.618, 8.036, 17.73], [6.077, 3.058, 18.122], [7.096, 2.249, 20.646], [4.213, 0.552, 23.837], [9.466, 4.053, 23.842], [8.027, 0.56, 20.117], [1.74, 2.241, 20.684], [0.435, 7.553, 22.45], [5.687, 7.555, 22.453], [5.786, 6.131, 18.082], [4.214, 4.053, 23.837], [5.36, 5.803, 24.265], [4.178, 9.168, 16.882], [6.015, 9.319, 15.659], [8.243, 4.279, 14.426], [6.8, 2.304, 22.743], [2.919, 2.302, 24.207], [2.921, 5.805, 24.208], [0.114, 5.802, 24.263], [9.466, 7.552, 23.842], [9.219, 5.652, 18.069], [8.9, 4.668, 16.335], [2.963, 7.549, 22.252], [2.888, 2.24, 13.32], [6.85, 5.454, 19.989], [8.211, 4.052, 22.26], [6.801, 5.804, 22.745], [5.36, 9.306, 24.264], [0.489, 9.532, 18.812], [5.679, 7.625, 14.828], [0.408, 6.912, 13.612], [-0.079, 3.288, 16.586], [1.933, 7.848, 18.34], [2.682, 4.172, 14.441], [4.442, 6.108, 16.654], [0.62, 0.776, 14.024], [5.664, 10.152, 13.925], [1.427, 3.972, 18.658], [4.702, 3.589, 14.999], [8.848, 7.869, 17.005], [-0.043, 9.479, 16.901], [6.036, 5.257, 14.528], [9.791, 0.511, 19.383], [7.961, 9.589, 15.747], [5.0, 8.297, 12.716], [3.074, 0.301, 14.936], [1.817, 5.898, 20.635], [5.101, 1.843, 13.843], [9.654, 0.84, 15.784], [9.368, 6.103, 20.137]]}, "run_times": ["melt and quench of 2 cells with the learned potential PET-MAD, 64 runs (164 atoms): 2,233 to 5,214 s each on 4 vCPUs (AMD EPYC, Intel Xeon).", "r²SCAN relaxation in VASP, 128 runs (164 atoms): 1,324 to 6,794 s each on 16 vCPUs (AMD EPYC, Intel Xeon).", "HSE06 single point in VASP, 4 runs (164 atoms): 1,535 to 2,508 s each on 16 vCPUs (AMD EPYC)."]}